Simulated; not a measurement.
{"formula": "Rb6OTe2", "space_group": "P-3m1", "property": "spin–orbit splittings at the band edges", "method": {"name": "r²SCAN with spin–orbit coupling", "program": "dft", "known_error": "In our tests on 11 semiconductors with no atom heavier than tellurium, r²SCAN's split-off energies were typically 5% under the measured ones (in Carrier and Wei, arXiv:cond-mat/0403409), while its gaps are usually too narrow, and its spin splittings have had only one test against measurement (Sakano et al., arXiv:1205.3005)."}, "notes": ["The bands, and so the gap, were made self-consistent with spin–orbit coupling, with no atom moved.", "The crystal has an inversion, which with time reversal keeps every level twofold, so no band's spins are split.", "The remaining notes are on the crystal's structure and ground state.", "The gap in r²SCAN+rVV10 is typically 20 to 30% too narrow, by our tests."], "structure": {"cell": {"a": 7.793, "c": 6.181}, "sites": [["Rb", "6i", 0.1718, 0.8282, 0.2268], ["O", "1a", 0, 0, 0], ["Te", "2d", "1/3", "2/3", 0.7383]], "relaxed_in": "r²SCAN+rVV10", "starting_structure": "a calculated one from the Alexandria database"}, "values": {"r²SCAN_gap_without_the_coupling_eV": 1.92, "r²SCAN_gap_with_the_coupling_eV": 1.87, "valence_top_at": "Γ", "conduction_bottom_at": "Γ", "valence_spin_splitting_meV": 0, "valence_spin_splitting_coefficient_α_eV_Å": 0, "conduction_spin_splitting_meV": 0, "conduction_spin_splitting_coefficient_α_eV_Å": 0}, "ground_state": {"method": "r²SCAN+rVV10", "program": "dft", "energy_above_hull_meV_per_atom": 0, "magnetic_order": "none"}, "notes_on_the_results": {"notes": ["Without the coupling, the valence edge at L has three levels within 203 meV. With it, the second pair of levels there lies 106 meV lower than the first, and the third 210 meV lower. The closest fit to one threefold level has a split-off energy of 41 meV. That doesn't count as a value, since the fit misses one of the levels by 6.8 meV.", "Without the coupling, the conduction edge isn't a threefold level that lies clear of the other bands, so it gets no split-off energy."]}, "run_times": {"this_property": ["r²SCAN single point, 2 runs (9 atoms): 5 s (36 k-points) and 8 s (150 k-points) on 4 vCPUs (AMD EPYC).", "r²SCAN single point with band energies, 2 runs (9 atoms, 36 k-points): 9 s (bands at 30 k-points) and 22 s (bands at 51 k-points) on 4 vCPUs.", "r²SCAN+SOC single point with band energies (9 atoms, 36 k-points, with a search for the band edges over many further k-points): 11 s on 16 vCPUs (AMD EPYC).", "Together these used 5.9 vCPU-minutes."]}}